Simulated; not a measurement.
{"formula": "BiGaAlSe4", "space_group": "P4/nnc", "property": "Bader charges", "method": {"name": "r²SCAN+rVV10, with Bader's analysis of the density", "program": "our DFT code", "known_error": "In our tests on over 100 crystals, our DFT code's and VASP's mean charges of an element differed by 0.01 e in the median, and by about 0.3 e at most, in perchlorates, where our DFT code's match a calculation with all the electrons."}, "notes": ["A Bader charge is not an oxidation state: in a salt it's usually smaller, and in an alloy it also counts how the atoms share the space.", "Our own script averages the atoms' charges, and gives any maximum of the density on a bond between two like atoms of a non-metal or metalloid to those atoms.", "The values leave out spin–orbit coupling.", "The remaining notes are on the crystal's structure and ground state.", "Without spin–orbit coupling, the gap in r²SCAN+rVV10 of a compound of Pb, Bi or Po can be far wider than the real one, as it is in PbTe and Bi₂Te₃.", "With spin–orbit coupling a gap in r²SCAN+rVV10 is usually too narrow, so it needn't be nearer the real one than the gap without."], "caution": "The crystal's structure or ground state is in some doubt; see the notes after the results.", "structure": {"origin_choice": 2, "cell": {"a": 7.779, "c": 12.482}, "sites": [["Bi", "4e", 0.25, 0.25, 0.1234], ["Ga", "4c", 0.25, 0.75, 0.75], ["Al", "4d", 0.25, 0.75, 0], ["Se", "16k", 0.0768, 0.5889, 0.1245]], "relaxed_in": "r²SCAN+rVV10", "starting_structure": "a calculated one from the Open Quantum Materials Database"}, "values": {"mean_charges_e": {"Bi": 0.85, "Ga": 1.07, "Al": 2.22, "Se": -1.03}, "mean_basin_volumes_Å3": {"Bi": 29.4, "Ga": 13.7, "Al": 6.2, "Se": 34.3}}, "ground_state": {"method": "r²SCAN+rVV10", "program": "our DFT code", "energy_above_hull_meV_per_atom": 2, "magnetic_order": "none"}, "notes_on_the_results": {"notes": ["The remaining notes are on the crystal's structure and ground state.", "The ground state's band edges weren't searched for again with spin–orbit coupling, so its gap with that may be too wide."]}, "run_times": {"this_property": ["Our DFT code, r²SCAN+rVV10 single point with Bader charges (28 atoms, 75 k-points): 33 s on 16 vCPUs (AMD EPYC)."]}}